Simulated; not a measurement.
{"formula": "RbBiMnI6", "space_group": "P312", "property": "electric field gradients and quadrupole couplings", "method": {"name": "r²SCAN+U+rVV10 (U = 1.7 eV on Mn)", "program": "dft", "known_error": "In our tests on 74 crystals, none a known magnet or with a U, 83 quadrupole couplings lay typically 10% from the measured ones, but small ones can be far off, and in four salts with nearly degenerate d orbitals Fe's Mössbauer splittings were mostly 1.6 to 3 times too large."}, "notes": ["The gradients are for atoms at rest. Vzz is the tensor's principal value of largest size. A coupling is the size of eQVzz/h, for the isotope's tabulated quadrupole moment Q (Stone, IAEA, INDC(NDS)-0833, 2021, and for Bi arXiv:2503.19488). The gradients are calculated with harder PAW data than usual, which can change the gradients at elements other than Bi by about a tenth.", "Spin–orbit coupling is left out, which can move the gradients at and beside Bi and I. In our tests it moved some heavy elements' by next to nothing, and Bi's in Bi₂Se₃ by over half.", "The gradients are those of the magnetic state, whose order, uneven filling of the orbitals or slight distortion can give a site a gradient or an asymmetry that the structure's symmetry forbids. Where it makes a site's atoms differ, the largest is given. An NQR line leaves out the hyperfine field of that order, which would split it.", "The remaining notes are on the crystal's structure and ground state.", "In our tests on five chlorides and bromides, the gap in r²SCAN with a U was up to 1.5 eV too narrow.", "With spin–orbit coupling a gap in r²SCAN+U+rVV10 is usually too narrow, so it needn't be nearer the real one than the gap without.", "r²SCAN+U+rVV10 can choose the wrong magnetic order, or give one to a crystal that really has none."], "caution": "Some of these results are doubtful; see the notes after them.", "structure": {"cell": {"a": 7.744, "c": 7.7}, "sites": [["Rb", "1a", 0, 0, 0], ["Bi", "1d", "1/3", "2/3", 0.5], ["Mn", "1f", "2/3", "1/3", 0.5], ["I", "6l", 0.3797, 0.016, 0.2741]], "relaxed_in": "r²SCAN+U+rVV10 (U = 1.7 eV on Mn)", "starting_structure": "a calculated one from the Alexandria database"}, "values": {"sites": {"Rb": {"Vzz_1e21_V_per_m2": -1.04, "asymmetry": 0.0, "isotope": "87Rb", "quadrupole_coupling_size_MHz": 3.37, "highest_NQR_line_MHz": 1.68}, "Bi": {"Vzz_1e21_V_per_m2": -1.2, "asymmetry": 0.01, "Vzz_axis": "along c", "isotope": "209Bi", "quadrupole_coupling_size_MHz": 12.3, "highest_NQR_line_MHz": 2.05}, "Mn": {"Vzz_1e21_V_per_m2": -0.31, "asymmetry": 0.0, "isotope": "55Mn", "quadrupole_coupling_size_MHz": 2.46, "highest_NQR_line_MHz": 0.737}, "I": {"Vzz_1e21_V_per_m2": -29.3, "asymmetry": 0.98, "isotope": "127I", "quadrupole_coupling_size_MHz": 487, "highest_NQR_line_MHz": 129}}}, "ground_state": {"method": "r²SCAN+U+rVV10", "program": "dft", "energy_above_hull_meV_per_atom": 41, "magnetic_order": "antiferromagnetic"}, "notes_on_the_results": {"notes": ["By Löwdin's projections, Bi's p orbital along the axis of Vzz holds 0.76 electrons, and the two across it 0.76 each on average. These counts move charge from anions to cations, so they compare only between sites with like neighbours, and to about 0.03 electron. In our tests an imbalance of under 0.2 electron followed the gradient poorly.", "Where the asymmetry is near 1, Vzz's sign and axis say little.", "The remaining notes are on the crystal's structure and ground state.", "The spins lie 7.7 Å or more apart and hardly couple, so they would be paramagnetic at all but the lowest temperatures.", "The ground state's band edges weren't searched for again with spin–orbit coupling, so its gap with that may be too wide."]}, "run_times": {"this_property": ["r²SCAN+U+rVV10 single point with electric field gradients (18 atoms, 96 k-points, spin-polarised, 800 eV cutoff): 7.3 min on 16 vCPUs (Intel Xeon).", "r²SCAN+U+rVV10 single point (18 atoms, 96 k-points, spin-polarised): 4.5 min on 16 vCPUs (Intel Xeon).", "Together these used 3.1 vCPU-hours."]}}